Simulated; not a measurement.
{"formula": "KH2F3", "space_group": "C2/c", "property": "orbital make-up of the electronic states", "method": {"name": "r²SCAN, with Löwdin's projections of the states", "program": "our DFT code", "known_error": "In our tests on 61 crystals, our DFT code and VASP agreed within 0.05 eV on a centre and 1 point on a share nine times in ten, but another choice of orbitals often changes a share by 10 to 60% of itself, and typically moves a centre by 0.1 eV, or by 0.3 for an early metal's d and 0.7 for a metal's p."}, "notes": ["Our DFT code projects the states on free atoms' orbitals, made orthogonal by Löwdin's method, and our own script averages over energy, so counts and shares are approximate.", "A shell's centre is the mean energy of the middle 80% of its filled states, over all its element's atoms, and its marks are the means around their 10% and 90% points. Its count includes its share of the bonds, so a formally empty shell has one too.", "What a shell has below the lowest energy that is counted, as in the 2s bands of N, O and F, is left out, so its count can be short.", "Energies are from the valence-band top, and states are counted down to −12 eV, or −17 for K 3p. A shell may have gaps between its marks, so its centre is a mean and needn't be a level. Weight in a distant band can pull a mark far out, and the centre too.", "The shares of the highest filled and the lowest empty state are means over any states that are degenerate with them. Those within 0.3 eV can differ, since a flatter band nearby can outweigh that state.", "The remaining notes are on the crystal's structure and ground state.", "The gap of a halide in r²SCAN is typically 25 to 35% too narrow, by our tests."], "caution": "Some of these results are doubtful; see the notes after them.", "values": {"filled_shells": {"K 3p": {"electrons_per_atom": 6.0, "centre_eV": -8.8, "lower_mark_eV": -9.0, "upper_mark_eV": -8.7}, "H 1s": {"electrons_per_atom": 0.3, "centre_eV": -4.68, "lower_mark_eV": -5.0, "upper_mark_eV": -4.3}, "F 2p": {"electrons_per_atom": 5.7, "centre_eV": -1.14, "lower_mark_eV": -4.6, "upper_mark_eV": -0.1}}, "shares_within_0.3_eV_of_the_valence_band_top_percent": {"F 2p": 99, "the rest": 1}, "shares_within_0.3_eV_of_the_conduction_band_bottom_percent": {"H 1s": 10, "F 2p": 2, "the rest": 88}, "shares_of_the_highest_filled_state_percent": {"F 2p": 99, "the rest": 1}, "shares_of_the_lowest_empty_state_percent": {"H 1s": 9, "F 2p": 1, "the rest": 90}}, "structure": {"cell": {"a": 8.322, "b": 6.351, "c": 6.056, "beta": 115.63}, "sites": [["K", "4e", 0, 0.1533, 0.25], ["H", "8f", 0.1348, 0.3986, 0.8059], ["F", "4e", 0, 0.7313, 0.25], ["F", "8f", 0.228, 0.4875, 0.3348]], "relaxed_in": "r²SCAN", "starting_structure": "a calculated one from the Alexandria database"}, "ground_state": {"method": "r²SCAN", "program": "our DFT code", "energy_above_hull_meV_per_atom": 10, "magnetic_order": "none"}, "notes_on_the_results": {"notes": ["The highest energy at which K 3p holds most of the states is −8.67 eV, and the next band begins 3.50 eV above that.", "The rest of the states lies in shells that aren't named, such as most elements' outer s, or in no orbital, as between the atoms. At the conduction-band bottom it is so large that the named shells are a poor description. Most metals' empty p shells aren't projected on, so their neighbours' counts and shares take in part of that weight.", "The remaining notes are on the crystal's structure and ground state.", "The crystal's relaxation moved far from the starting structure.", "The crystal lies 10 meV per atom above another structure of this formula, one built by analogy with a form of CsH₂F₃, in space group P2_12_12_1."]}, "run_times": {"this_property": ["Our DFT code, r²SCAN single point with density of states (12 atoms, 5×5×5 k-mesh, 1,440-point k-mesh for the density of states): 15 s on 16 vCPUs (Intel Xeon)."]}}